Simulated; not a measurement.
{"formula": "SrCu2O3", "space_group": "Cmmm", "property": "electric field gradients and quadrupole couplings", "method": {"name": "r²SCAN", "program": "dft", "known_error": "In our tests on 74 crystals, none a known magnet or with a U, 83 quadrupole couplings lay typically 10% from the measured ones, but small ones can be far off, and in four salts with nearly degenerate d orbitals Fe's Mössbauer splittings were mostly 1.6 to 3 times too large."}, "notes": ["The gradients are for atoms at rest. Vzz is the tensor's principal value of largest size. A coupling is the size of eQVzz/h, for the isotope's tabulated quadrupole moment Q (Stone, IAEA, INDC(NDS)-0833, 2021). A site's number counts its element's sites in the structure's order.", "The gradients are those of the magnetic state, whose order, uneven filling of the orbitals or slight distortion can give a site a gradient or an asymmetry that the structure's symmetry forbids. Where it makes a site's atoms differ, the largest is given. An NQR line leaves out the hyperfine field of that order, which would split it.", "The remaining notes are on the crystal's structure and ground state.", "The measured crystal that matches it was made under high pressure, and may be only metastable at normal pressure.", "r²SCAN can choose the wrong magnetic order, or give one to a crystal that really has none."], "caution": "Some of these results are doubtful; see the notes after them.", "structure": {"cell": {"a": 3.919, "b": 11.526, "c": 3.505}, "sites": [["Sr", "2a", 0, 0, 0], ["Cu", "4j", 0, 0.3347, 0.5], ["O", "2c", 0.5, 0, 0.5], ["O", "4j", 0, 0.1703, 0.5]], "relaxed_in": "r²SCAN", "starting_structure": "a calculated one from the Materials Project"}, "values": {"sites": {"Sr": {"Vzz_1e21_V_per_m2": -4.66, "asymmetry": 0.0, "isotope": "87Sr", "quadrupole_coupling_size_MHz": 34.4, "highest_NQR_line_MHz": 5.73}, "Cu": {"Vzz_1e21_V_per_m2": 2.54, "asymmetry": 0.6, "Vzz_axis": "along a (towards a neighbouring O)", "isotope": "63Cu", "quadrupole_coupling_size_MHz": 13.5, "highest_NQR_line_MHz": 7.15}, "O1": {"Vzz_1e21_V_per_m2": 11.0, "asymmetry": 0.47, "isotope": "17O", "quadrupole_coupling_size_MHz": 6.8, "highest_NQR_line_MHz": 1.96}, "O2": {"Vzz_1e21_V_per_m2": 7.89, "asymmetry": 0.98, "isotope": "17O", "quadrupole_coupling_size_MHz": 4.88, "highest_NQR_line_MHz": 1.3}}}, "ground_state": {"method": "r²SCAN", "program": "dft", "energy_above_hull_meV_per_atom": 8, "magnetic_order": "antiferromagnetic"}, "notes_on_the_results": {"notes": ["By Löwdin's projections, Cu's d orbitals hold 9.33 electrons, and dxy + dx²−y² − (dxz + dyz)/2 − dz² is +0.21, with z along the axis of Vzz. These counts move charge from anions to cations, so they compare only between sites with like neighbours, and to about 0.03 electron. A positive imbalance makes Vzz more positive, but uneven p orbitals, which aren't counted, often outweigh it.", "Where the asymmetry is near 1, Vzz's sign and axis say little.", "The remaining notes are on the crystal's structure and ground state.", "The crystal's relaxation began in space group Pmmn with 12 atoms in the primitive cell, and ended within 0.03 Å of the higher symmetry of space group Cmmm.", "Without a U, the gap in r²SCAN of a compound with moments on an open d shell can be several times too narrow."]}, "run_times": {"this_property": ["r²SCAN single point with electric field gradients (24 atoms, 112 k-points, spin-polarised): 58 s on 16 vCPUs (Intel Xeon).", "r²SCAN single point (24 atoms, 112 k-points, spin-polarised): 78 s on 16 vCPUs (Intel Xeon).", "Together these used 36 vCPU-minutes."]}}